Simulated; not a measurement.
{"formula": "Sr2Ag3Sn5", "space_group": "Ibam", "property": "Mössbauer parameters", "of": {"nucleus": "119Sn"}, "method": {"name": "r²SCAN", "program": "dft", "known_error": "In our tests its isomer shifts missed 27 measured ones by 0.12 mm/s on average, and its splittings were typically a quarter off, and too large for tin(II)."}, "notes": ["The parameters are for atoms at rest. Velocities are for the γ ray of 23.87 keV. The splitting has the sign of eQVzz, for the excited level's tabulated quadrupole moment Q of −132 mb (Stone, IAEA, INDC(NDS)-0833, 2021). A site's number counts its element's sites in the structure's order.", "The isomer shift is against CaSnO₃ or SnO₂, from the density at the nucleus by a straight line that is fitted to the measured shifts of 27 sites. How well it ranks similar crystals hasn't been tested.", "Spin–orbit coupling is left out, which can move the gradients at and beside Sn. In our tests it moved some heavy elements' by next to nothing, and Bi's in Bi₂Se₃ by over half.", "The remaining notes are on the crystal's structure and ground state.", "r²SCAN puts grey tin, the reference for Sn, about 0.1 eV per atom too far below white tin, the metal (against the real difference in Mehl et al., arXiv:2010.07168). So a metal's formation energy can be about 0.1 eV too high for each Sn atom, as our fit to measured intermetallics also finds, with a wide scatter. That changes its energy above the hull only where elemental Sn is a competing phase."], "values": {"sites": {"Sn1": {"isomer_shift_mm_per_s": 2.33, "quadrupole_splitting_mm_per_s": 1.71, "Vzz_1e21_V_per_m2": -20.3, "asymmetry": 0.3, "Vzz_axis": "along a"}, "Sn2": {"isomer_shift_mm_per_s": 2.23, "quadrupole_splitting_mm_per_s": 1.04, "Vzz_1e21_V_per_m2": -12.5, "asymmetry": 0.23, "Vzz_axis": "at 48° to its shortest bond (to Ag)"}, "Sn3": {"isomer_shift_mm_per_s": 1.96, "quadrupole_splitting_mm_per_s": 1.1, "Vzz_1e21_V_per_m2": -13.2, "asymmetry": 0.02, "Vzz_axis": "at 28° to its shortest bond (to Ag)"}}, "mean_isomer_shift_mm_per_s": 2.14}, "structure": {"cell": {"a": 12.038, "b": 13.215, "c": 6.665}, "sites": [["Sr", "8j", 0.244, 0.3733, 0], ["Ag", "4a", 0, 0, 0.25], ["Ag", "8j", 0.1325, 0.6316, 0], ["Sn", "4b", 0.5, 0, 0.25], ["Sn", "8g", 0, 0.2431, 0.25], ["Sn", "8j", 0.1445, 0.1131, 0]], "relaxed_in": "r²SCAN", "starting_structure": "a calculated one from the Open Quantum Materials Database"}, "ground_state": {"method": "r²SCAN", "program": "dft", "energy_above_hull_meV_per_atom": 14, "magnetic_order": "none"}, "notes_on_the_results": {"notes": ["By Löwdin's projections, Sn1's valence shell holds 1.57 s and 2.89 p electrons, of which the p orbital along the axis of Vzz holds 1.19 electrons, and the two across it 0.85 each on average; Sn2's valence shell holds 1.48 s and 2.74 p electrons, of which the p orbital along the axis of Vzz holds 1.06 electrons, and the two across it 0.84 each on average; Sn3's valence shell holds 1.42 s and 3.07 p electrons, of which the p orbital along the axis of Vzz holds 1.19 electrons, and the two across it 0.94 each on average. These counts move charge from anions to cations, so they compare only between sites with like neighbours, and to about 0.03 electron. In our tests such counts followed large changes of a gradient, but not always those of about 10%. In a few test crystals an s electron was worth about +3.6 mm/s of shift, and a p electron −0.4."]}, "run_times": {"this_property": ["r²SCAN single point with electric field gradients, 2 runs (20 atoms): 21 s (160 k-points) and 75 s (360 k-points) on 16 vCPUs (Intel Xeon).", "r²SCAN single point (20 atoms, 160 k-points): 36 s on 16 vCPUs (Intel Xeon).", "Together these used 35 vCPU-minutes."]}}